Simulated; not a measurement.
{"formula": "Mn3Au11", "space_group": "C2/m", "property": "relaxed structure and formation energy", "method": {"name": "r²SCAN", "program": "dft", "known_error": "On magnetic metals in our tests, it missed measured formation enthalpies by 0.08 eV per atom and volumes by 2% on average. Its competing phases and elements may have used one too. Put on one zero, their energies agreed within 0.13 meV per atom in nine of ten, but about one magnetic run in fifty ended in another state."}, "notes": ["A learned potential took the relaxation's first steps, and DFT finished it. No distortion of lower symmetry was looked for, except any that an order of spins or orbitals brings, so the crystal may be unstable against one.", "The values with spin–orbit coupling rest on a further run, with no atom moved and the spins started along c. All the others leave it out.", "The hull is built from a list of measured and predicted phases of these elements, in the same method. Most of those were relaxed by a learned potential and then loosely by DFT, which in a few left the potential's cell as it was.", "In our tests the cohesive energies of 22 transition metals missed by 0.4 eV per atom on average, and a compound carries its elements' errors in proportion.", "The states at the Fermi level are averaged over about 0.1 eV.", "A label such as Mn1 counts that element's sites, in the structure's order.", "The formation energy is relative to antiferromagnetic δ-Mn (lower in r²SCAN than its usual form) and fcc Au.", "Our list of phases has no other structure of this formula, so none was compared.", "r²SCAN can give a metal moments that are too large, or that the real one lacks, and can choose the wrong order."], "structure": {"cell": {"a": 9.195, "b": 4.023, "c": 13.017, "beta": 98.16}, "sites": [["Mn", "2a", 0, 0, 0], ["Mn", "4i", 0.4276, 0, 0.6449], ["Au", "2c", 0, 0, 0.5], ["Au", "4i", 0.1411, 0, 0.2154], ["Au", "4i", 0.1402, 0, 0.7109], ["Au", "4i", 0.2845, 0, 0.4288], ["Au", "4i", 0.2871, 0, 0.9307], ["Au", "4i", 0.4316, 0, 0.1421]], "relaxed_in": "r²SCAN", "before_relaxation": {"source": "a calculated one from the Materials Cloud three-dimensional crystals database, as copied in the data set Massive Atomic Diversity", "space_group": "C2/m", "cell": {"a": 9.082, "b": 3.966, "c": 12.783, "beta": 97.69}, "sites": [["Mn", "2a", 0, 0, 0], ["Mn", "4i", 0.4288, 0, 0.644], ["Au", "2c", 0, 0, 0.5], ["Au", "4i", 0.1397, 0, 0.2164], ["Au", "4i", 0.1416, 0, 0.7112], ["Au", "4i", 0.2852, 0, 0.4293], ["Au", "4i", 0.2876, 0, 0.9305], ["Au", "4i", 0.4313, 0, 0.142]]}}, "values": {"formation_energy_eV_per_atom": -0.207, "energy_above_hull_meV_per_atom": 3, "cohesive_energy_eV_per_atom": 3.59, "band_gap_eV": 0.0, "states_at_fermi_level_per_eV_per_atom": 0.29, "unenhanced_sommerfeld_coefficient_mJ_per_K2_per_mol_of_atoms": 0.68, "density_g_per_cm3": 16.24, "volume_Å3_per_atom": 17.02, "magnetic_order": "antiferromagnetic", "kind_of_order_is_decided_in_this_method": true, "net_moment_μB_per_formula_unit": 0.0, "formation_energy_with_spin_orbit_eV_per_atom": -0.217, "band_gap_with_spin_orbit_eV": 0.0, "states_at_fermi_level_with_spin_orbit_per_eV_per_atom": 0.3, "dimensions_of_bonding": 3, "is_polar": false, "nearest_neighbours_Å": {"Mn–Au": 2.84, "Au–Au": 2.85}, "neighbours": {"Mn1 and Mn2": "12 Au at 2.84 to 2.94 Å [cuboctahedron]", "Au1 and Au4": "8 Au at 2.86 to 2.90 Å and 4 Mn at 2.87 to 2.94 Å [cuboctahedron]", "Au2, Au3, Au5 and Au6": "3 Mn at 2.84 to 2.92 Å and 9 Au at 2.85 to 2.99 Å [cuboctahedron]"}, "lowest_mixture_of_other_formulas": [{"formula": "MnAu4", "space_group": "I4/m", "share_of_atoms": 0.893, "formation_energy_eV_per_atom": -0.199, "structure_is_from": "the Materials Project"}, {"formula": "MnAu2", "space_group": "I4/mmm", "share_of_atoms": 0.107, "formation_energy_eV_per_atom": -0.299, "structure_is_from": "the Materials Project"}], "energy_above_that_mixture_meV_per_atom": 3}, "run_times": {"relaxation_and_ground_state": ["r²SCAN single point (14 atoms, 48 k-points, spin-polarised): 21 s on 4 vCPUs (AMD EPYC).", "r²SCAN single point, 20 runs (spin-polarised): from 14 s (14 atoms, 200 k-points, light settings) to 1.8 min (56 atoms, 80 k-points, light settings) on 16 vCPUs (AMD EPYC), summing to 12 min.", "r²SCAN relaxation, 3 runs (spin-polarised, 4 steps): from 27 s (14 atoms, 200 k-points) to 1.9 min (28 atoms, 192 k-points) on 16 vCPUs (AMD EPYC), summing to 3.3 min.", "r²SCAN single point with band energies (28 atoms, 192 k-points, bands at 138 k-points, spin-polarised): 2.1 min on 16 vCPUs (AMD EPYC).", "r²SCAN single point with density of states (28 atoms, 49 k-points, 392-point k-mesh for the density of states, spin-polarised): 67 s on 16 vCPUs (AMD EPYC).", "r²SCAN+SOC single point with density of states (28 atoms, 49 k-points, 392-point k-mesh for the density of states): 33 min on 16 vCPUs (AMD EPYC).", "Together these used 14 vCPU-hours."]}}